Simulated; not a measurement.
{"material": "amorphous InGaZnO₄", "defect": "Cl in place of O", "method": "These results are calculated by density functional theory, in the hybrid HSE06 unless a key names another functional. The film is modelled by 6 periodic cells, with no surface, which were chosen from 8 for a low energy and a wide gap. First the learned potential PET-MAD-S 1.6 quenched them from the melt at about 60 K/ps, with springs to keep hot anions from pairing. r²SCAN then aged each by keeping whichever of over 100 local disturbances lowered it, and r²SCAN+rVV10 relaxed it to zero stress. Plain r²SCAN then relaxed its atoms once more. Each site is a random O atom of a cell. The film only relaxes about the defect, and isn't melted or annealed with it, so an impurity that was there during growth may be bonded otherwise. Our plane-wave PAW DFT code relaxed each charge at fixed volume and spin, first in r²SCAN (500 eV) from distorted starts and from the neighbouring charges' structures, and then in HSE06 (450 eV) from the best of those, at the k-point (¼, ¼, ¼), with Γ too for the band edges. Spin–orbit coupling and zero-point motion are left out. Charged cells have Kumagai and Oba's correction, and vertical levels that of Gake et al., both in our own code, with the film's dielectric constants from perturbation theory in r²SCAN, at Γ in one to three of its cells.", "known_error": "In our tests, mostly on vacancies, H and main-group guests in oxides and nitrides, a site's thermodynamic level in HSE06 moved by 0.05 eV in VASP at the same structures (root mean square), by 0.2 in a cell four times as large, and by 0.2 with 60% more starts, which moved a mean of six sites by 0.1. Most hardly moved, and a few by 1 eV or more. Those starts moved HSE06's vertical levels by 0.4 eV, and formation energies in both HSE06 and r²SCAN by 0.2, apart from two sites in Si₃N₄. Where we compared them, HSE06's gaps of such cells lay from about 1.5 eV under measured ones (SiO₂ and AlN) to about 1 over (Nb₂O₅), so whether a level near an edge is in a real film's gap isn't settled.", "check_against_measurements": "In HSE06, eleven vertical levels in amorphous oxides were 0.9 eV from measured absorption, photoemission and detrapping energies (root mean square), which misses our bar of 0.6, though an absorption also has the attraction that these leave out. The error in a change was 1.2 eV, against 2.1 for predicting none. HSE06's thermodynamic levels in two silicate glasses failed against redox potentials in melts: under 80% of pairs were in order, and changes were worse than predicting none. A melt compensates each charge and these cells don't, and the errors follow the defect's charge, by about 1 eV for each unit.", "definitions": "A level is the Fermi level at which two relaxed charges are equal in energy, whatever barrier lies between them. A vertical level keeps the atoms of its first charge, and has no attraction between electron and hole. Each method's edges are its own highest filled and lowest empty levels of the same cell with nothing added. They can be tail states, and they and the film's own traps can lie on the miscoordinated atoms that a fast quench leaves. U is the level at which a charge gains an electron less that at which it loses one. It is given only at sites where every carrier is on or beside the defect, so its mean needn't be the difference of the mean levels. A carrier counts as spread if under about half of it lies in a sphere of 15 atoms' volume. So small a cell can't hold a shallow, hydrogen-like state. A state with no unpaired electron is spin-restricted. Each method has its own state of each charge, which is the lowest that it found, except that one with a spread carrier has to be 0.7 eV lower to count, and one with a carrier trapped elsewhere 0.5 eV. Charges that weren't tried can be lower, as the film itself can trap further carriers. A bond is any contact within 0.45 Å of the covalent radii's sum that no third atom bridges at over 80°. Formation energies have the Fermi level at the method's own valence edge, and exchange atoms with Cl₂ molecules and O₂ molecules. They leave out what the glass itself gained, where undoing the defect shows a gain. An atom's spin or share is that in its Voronoi cell.", "charges_tried": ["+1", "0", "−1"], "site": "1 of 6", "place_angstrom": [1.06, 6.87, 9.0], "bonds_of_the_O_that_was_there_in_r2scan": "Zn at 1.99, Ga at 2.10, In at 2.17, In at 2.30 Å", "the_host_cells_atoms_by_number_of_bonds_in_r2scan": {"Ga": {"4": 6, "5": 8, "6": 1}, "In": {"5": 6, "6": 9}, "O": {"2": 1, "3": 20, "4": 38, "5": 1}, "Zn": {"4": 11, "5": 3, "6": 1}}, "structure_before_relaxing_made_from_the_r2scan_host": {"lattice_angstrom": [[10.942, -0.154, -0.306], [-0.154, 10.827, 0.158], [-0.302, 0.157, 10.75]], "positions_angstrom": {"Ga1": [3.92, 10.62, 8.98], "Ga2": [4.67, 2.75, 1.48], "Ga3": [8.18, 0.43, 5.32], "Ga4": [5.01, 9.77, 6.33], "Ga5": [0.41, 10.18, 9.8], "Ga6": [4.98, 7.7, 8.51], "Ga7": [7.88, 6.59, 10.1], "Ga8": [2.89, 10.76, 1.01], "Ga9": [5.82, 5.01, 3.67], "Ga10": [0.45, 5.38, 10.34], "Ga11": [8.26, 3.6, 6.56], "Ga12": [8.92, 6.56, 2.73], "Ga13": [6.26, 7.88, 3.9], "Ga14": [7.44, 6.81, 6.64], "Ga15": [8.37, 9.06, 1.46], "In16": [-0.2, 1.94, 5.29], "In17": [5.55, 2.37, 5.08], "In18": [5.66, 10.84, 2.97], "In19": [5.35, 5.43, 0.11], "In20": [1.69, 7.91, 7.05], "In21": [1.86, 0.28, 6.72], "In22": [2.35, 1.67, 3.27], "In23": [3.07, 6.03, 2.58], "In24": [0.12, 4.09, 2.6], "In25": [2.75, 7.51, -0.29], "In26": [2.45, 4.02, 5.53], "In27": [0.57, 8.9, 2.4], "In28": [7.82, 9.44, 8.82], "In29": [8.68, 3.73, 10.2], "In30": [10.15, 1.23, 0.97], "O31": [9.84, 9.07, 9.24], "O32": [10.08, 5.34, 3.38], "O33": [4.79, 6.64, 4.02], "O34": [7.09, 9.92, 10.76], "O35": [3.82, 6.34, 9.24], "O36": [3.52, 3.52, 7.54], "O37": [9.29, 3.31, 8.1], "O38": [1.39, 9.42, 11.23], "O39": [9.79, 8.13, 3.26], "O40": [4.58, 4.26, 5.17], "O41": [9.6, 5.67, 9.81], "O42": [1.33, 4.12, 9.21], "O43": [6.87, 3.57, 4.03], "O44": [8.33, 0.29, 7.45], "O45": [0.33, 1.56, 7.42], "O46": [2.93, 1.9, 1.26], "O47": [1.66, 6.07, 0.93], "O48": [4.3, 7.04, 1.15], "O49": [4.81, 9.42, 4.46], "O50": [6.53, 3.07, 7.01], "O51": [3.78, 11.0, 7.17], "O52": [2.11, 4.25, 3.4], "O53": [8.77, 2.26, 5.42], "O54": [2.21, -0.34, 2.62], "O55": [9.93, 10.03, 1.48], "O56": [2.04, 1.89, 5.3], "O57": [8.43, 5.36, 6.09], "O58": [6.29, 0.52, 5.81], "O59": [7.02, 4.96, 10.36], "O60": [2.82, 0.84, 9.75], "O61": [5.72, 6.28, 7.21], "O62": [6.14, 7.41, 10.08], "O63": [4.22, 3.69, 10.53], "O64": [6.76, 8.94, 2.45], "O65": [2.45, 5.96, 6.43], "O66": [7.18, 8.17, 5.47], "O67": [4.83, 4.52, 2.15], "O68": [5.95, 9.24, 7.88], "O69": [6.26, 1.79, 1.43], "O70": [7.18, 6.3, 3.23], "O71": [4.48, 1.68, 3.42], "O72": [1.47, 9.47, 5.53], "O73": [0.13, 1.08, 10.25], "O74": [8.47, 7.42, 11.72], "O75": [7.66, 0.65, 3.5], "O76": [-0.36, 7.47, 6.56], "O77": [9.75, 10.63, 5.23], "O78": [3.97, 8.96, 9.68], "O79": [1.44, 9.65, 8.36], "O80": [11.18, 1.84, 2.84], "O81": [5.44, 1.08, 9.13], "O82": [4.58, 10.18, 1.33], "O83": [0.31, 4.06, 5.92], "O84": [2.0, 7.68, 3.3], "O85": [8.15, 7.33, 8.29], "O86": [9.11, 3.06, 1.6], "O87": [3.84, 8.24, 6.88], "O88": [8.72, 1.49, -0.64], "O89": [0.32, 3.55, 0.58], "Zn90": [0.23, 3.51, 7.78], "Zn91": [1.79, 2.4, -0.31], "Zn92": [9.68, 1.3, 8.42], "Zn93": [5.19, 4.44, 7.19], "Zn94": [7.72, 2.47, 2.73], "Zn95": [6.65, 0.99, 10.67], "Zn96": [2.66, 5.19, 8.29], "Zn97": [6.65, 1.21, 7.69], "Zn98": [10.31, 8.85, 5.02], "Zn99": [5.57, 8.6, 0.63], "Zn100": [10.29, 5.62, 5.32], "Zn101": [4.0, 2.49, 9.1], "Zn102": [2.89, 9.17, 4.14], "Zn103": [4.2, 6.64, 5.83], "Zn104": [10.15, 7.34, 8.29], "Cl105": [1.06, 6.87, 9.0]}}, "gap_in_hse06_ev": 2.77, "gap_in_r2scan_ev": 1.57, "levels": [{"charges": "+1/0", "above_valence_edge_in_hse06_ev": null, "below_conduction_edge_in_hse06_ev": null, "notes_on_hse06": ["Here there is no value, as a carrier is spread over the cell at charge 0."]}, {"charges": "0/−1", "above_valence_edge_in_hse06_ev": null, "below_conduction_edge_in_hse06_ev": null, "notes_on_hse06": ["Here there is no value, as a carrier is spread over the cell at charge 0 and −1."]}], "states_in_hse06": [{"charge": "+1", "unpaired_electrons": 0, "lowest_of_the_charges_tried_at_fermi_levels": "throughout the gap", "formation_energy_in_hse06_ev": -0.52, "formation_energy_in_r2scan_ev": 0.36, "correction_included_in_hse06_ev": 0.23, "bonds_of_the_added_Cl": "Zn at 2.31, Ga at 2.51, In at 2.61, Zn at 2.64, In at 2.73 Å", "other_minima": [{"uncorrected_energy_over_this_in_hse06_ev": 0.1, "unpaired_electrons": 0}], "unpaired_electrons_tried_in_either_method": [0], "starts": {"HSE06": 2, "r²SCAN": 6}, "largest_force_ev_per_angstrom": 0.014, "relaxed_positions_of_atoms_that_moved_over_0.15_angstrom": {"Ga10": [0.36, 5.12, 10.61], "Ga12": [8.88, 6.48, 2.56], "In20": [1.7, 8.06, 6.6], "In24": [0.07, 3.99, 2.77], "In29": [8.47, 3.63, 10.23], "O31": [9.78, 9.4, 9.06], "O39": [9.64, 8.14, 3.04], "O41": [9.53, 5.41, 10.14], "O49": [4.95, 9.37, 4.46], "O59": [6.92, 4.94, 10.19], "O66": [7.49, 8.06, 5.35], "O72": [1.76, 9.71, 5.37], "O76": [-0.39, 7.63, 6.26], "O77": [9.63, 10.57, 5.31], "O79": [1.34, 9.62, 8.2], "O89": [0.51, 3.37, 0.83], "Zn98": [9.44, 8.75, 4.86], "Zn102": [3.05, 9.2, 3.97], "Zn104": [10.02, 8.08, 7.72], "Cl105": [0.75, 6.89, 8.87]}}, {"charge": "0", "unpaired_electrons": 1, "carriers": "some spread over the cell", "bonds_of_the_added_Cl": "Zn at 2.31, Ga at 2.51, In at 2.61, Zn at 2.64, In at 2.74 Å", "atoms_with_most_spin": [{"atom": "In27", "spin": 0.04, "from_the_added_atom_angstrom": 4.9, "bonds": "O at 2.09, O at 2.11, O at 2.16, O at 2.21, O at 2.33 Å"}], "other_minima": [{"uncorrected_energy_over_this_in_hse06_ev": 0.11, "unpaired_electrons": 1}], "unpaired_electrons_tried_in_either_method": [1], "starts": {"HSE06": 4, "r²SCAN": 13}, "largest_force_ev_per_angstrom": 0.007, "relaxed_positions_of_atoms_that_moved_over_0.15_angstrom": {"Ga10": [0.36, 5.13, 10.61], "Ga12": [8.88, 6.48, 2.55], "In20": [1.7, 8.06, 6.58], "In24": [0.06, 3.99, 2.77], "In29": [8.47, 3.63, 10.23], "O31": [9.78, 9.41, 9.06], "O39": [9.61, 8.14, 3.04], "O41": [9.53, 5.41, 10.14], "O59": [6.91, 4.95, 10.18], "O66": [7.48, 8.07, 5.35], "O72": [1.75, 9.72, 5.36], "O76": [-0.4, 7.64, 6.26], "O77": [9.62, 10.56, 5.32], "O79": [1.34, 9.62, 8.19], "O89": [0.5, 3.37, 0.83], "Zn98": [9.43, 8.75, 4.86], "Zn102": [3.05, 9.21, 3.97], "Zn104": [10.02, 8.1, 7.71], "Cl105": [0.73, 6.89, 8.86]}}, {"charge": "−1", "unpaired_electrons": 0, "carriers": "some spread over the cell", "bonds_of_the_added_Cl": "Zn at 2.31, Ga at 2.51, In at 2.62, Zn at 2.65, In at 2.76 Å", "other_minima": [{"uncorrected_energy_over_this_in_hse06_ev": 0.11, "unpaired_electrons": 0}, {"uncorrected_energy_over_this_in_hse06_ev": 0.72, "unpaired_electrons": 2}], "unpaired_electrons_tried_in_either_method": [0, 2], "starts": {"HSE06": 3, "r²SCAN": 28}, "largest_force_ev_per_angstrom": 0.02, "relaxed_positions_of_atoms_that_moved_over_0.15_angstrom": {"Ga10": [0.35, 5.14, 10.61], "Ga12": [8.87, 6.47, 2.54], "In20": [1.7, 8.06, 6.55], "In24": [0.06, 3.98, 2.78], "In29": [8.46, 3.63, 10.23], "O31": [9.78, 9.41, 9.07], "O39": [9.59, 8.14, 3.04], "O41": [9.52, 5.42, 10.14], "O59": [6.9, 4.95, 10.15], "O66": [7.47, 8.08, 5.35], "O72": [1.75, 9.73, 5.36], "O76": [-0.41, 7.64, 6.25], "O77": [9.62, 10.56, 5.33], "O79": [1.32, 9.61, 8.18], "O89": [0.49, 3.38, 0.83], "Zn98": [9.42, 8.75, 4.85], "Zn102": [3.04, 9.21, 3.97], "Zn104": [10.03, 8.13, 7.7], "Cl105": [0.72, 6.89, 8.86]}}]}